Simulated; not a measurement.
{"formula": "La2Be2O5", "space_group": "C2/c", "property": "spin–orbit splittings at the band edges", "method": {"name": "r²SCAN with spin–orbit coupling", "program": "dft", "known_error": "In our tests on 11 semiconductors with no atom heavier than tellurium, r²SCAN's split-off energies were typically 5% under the measured ones (in Carrier and Wei, arXiv:cond-mat/0403409), while its gaps are usually too narrow, and its spin splittings have had only one test against measurement (Sakano et al., arXiv:1205.3005)."}, "notes": ["The bands, and so the gap, were made self-consistent with spin–orbit coupling, with no atom moved.", "The crystal has an inversion, which with time reversal keeps every level twofold, so no band's spins are split.", "Coordinates of k are in the reciprocal axes of the conventional cell.", "The remaining notes are on the crystal's structure and ground state.", "The gap in r²SCAN is typically 20 to 30% too narrow, by our tests."], "values": {"r²SCAN_gap_without_the_coupling_eV": 4.44, "r²SCAN_gap_with_the_coupling_eV": 4.45, "valence_top_at": "Γ", "conduction_bottom_at": "zone-boundary point k = (0.5, 0.5, 0)", "valence_spin_splitting_meV": 0, "valence_spin_splitting_coefficient_α_eV_Å": 0, "conduction_spin_splitting_meV": 0, "conduction_spin_splitting_coefficient_α_eV_Å": 0}, "structure": {"cell": {"a": 7.533, "b": 7.35, "c": 7.432, "beta": 91.55}, "sites": [["La", "8f", 0.2369, 0.4646, 0.6957], ["Be", "8f", 0.0306, 0.2175, 0.9696], ["O", "4a", 0, 0, 0], ["O", "4c", 0.25, 0.25, 0], ["O", "4e", 0, 0.7492, 0.25], ["O", "8f", 0.0982, 0.3434, 0.4167]], "relaxed_in": "r²SCAN", "starting_structure": "a calculated one from the Materials Project"}, "ground_state": {"method": "r²SCAN", "program": "dft", "energy_above_hull_meV_per_atom": 10, "magnetic_order": "none"}, "notes_on_the_results": {"notes": ["Without the coupling, the valence edge at Γ has three levels within 265 meV. With it, the second pair of levels there lies 203 meV lower than the first, and the third 268 meV lower. The closest fit to one threefold level has a split-off energy of 35 meV. That doesn't count as a value, since unrelated levels can fit so small an energy by chance.", "Without the coupling, the conduction edge isn't a threefold level that lies clear of the other bands, so it gets no split-off energy."]}, "run_times": {"this_property": ["r²SCAN+SOC single point with band energies (18 atoms, 45 k-points, with a search for the band edges over many further k-points): 19 s on 16 vCPUs (AMD EPYC)."]}}